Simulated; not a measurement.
{"formula": "SrLaAgTe3", "space_group": "Pnma", "property": "orbital make-up of the electronic states", "method": {"name": "r²SCAN+rVV10, with Löwdin's projections of the states", "program": "our DFT code", "known_error": "In our tests on 61 crystals, our DFT code and VASP agreed within 0.05 eV on a centre and 1 point on a share nine times in ten, but another choice of orbitals often changes a share by 10 to 60% of itself, and typically moves a centre by 0.1 eV, or by 0.3 for an early metal's d and 0.7 for a metal's p."}, "notes": ["Our DFT code projects the states on free atoms' orbitals, made orthogonal by Löwdin's method, and our own script averages over energy, so counts and shares are approximate.", "A shell's centre is the mean energy of the middle 80% of its filled states, over all its element's atoms, and its marks are the means around their 10% and 90% points. Its count includes its share of the bonds, so a formally empty shell has one too.", "Energies are from the valence-band top, and states are counted down to −12 eV, or −17 for La 5d, Te 5s and Te 5p. A shell may have gaps between its marks, so its centre is a mean and needn't be a level. Weight in a distant band can pull a mark far out, and the centre too.", "The shares of the highest filled and the lowest empty state are means over any states that are degenerate with them. Those within 0.3 eV can differ, since a flatter band nearby can outweigh that state.", "The rest of the states lies in shells that aren't named, such as most elements' outer s, or in no orbital, as between the atoms. Most metals' empty p shells aren't projected on, so their neighbours' counts and shares take in part of that weight.", "The empty d shell of Sr is projected on for the shares, and not for the counts.", "The d shells of Sr and La are wide enough to take in part of the neighbours' states, so their weight in the filled states can be too high.", "The f shell of La is empty in the free atom, so its count is mixed in from other states, and its weight in the filled states depends much on the projection.", "r²SCAN puts the empty f levels of La too low, so their share of the lowest empty states can be too high.", "These states are calculated without spin–orbit coupling, which would split Te 5p.", "The remaining notes are on the crystal's structure and ground state.", "r²SCAN+rVV10 puts Cu's and Ag's filled d levels too high, so such a compound's gap is typically 0.6 to 1.1 eV too narrow, and can close.", "With spin–orbit coupling a gap in r²SCAN+rVV10 is usually too narrow, so it needn't be nearer the real one than the gap without."], "caution": "The crystal's structure or ground state is in some doubt; see the notes after the results.", "values": {"filled_shells": {"Ag 4d": {"electrons_per_atom": 9.9, "centre_eV": -4.09, "lower_mark_eV": -4.5, "upper_mark_eV": -2.4}, "La 5d": {"electrons_per_atom": 1.9, "centre_eV": null, "lower_mark_eV": null, "upper_mark_eV": -0.9}, "La 4f": {"electrons_per_atom": 0.2, "centre_eV": -1.08, "lower_mark_eV": -3.7, "upper_mark_eV": -0.3}, "Te 5s": {"electrons_per_atom": 1.8, "centre_eV": -10.45, "lower_mark_eV": -10.8, "upper_mark_eV": -9.0}, "Te 5p": {"electrons_per_atom": 4.9, "centre_eV": -1.93, "lower_mark_eV": -3.9, "upper_mark_eV": -0.6}}, "shares_within_0.3_eV_of_the_valence_band_top_percent": {"Te 5p": 77, "Ag 4d": 9, "La 4f": 5, "La 5d": 3, "Sr 4d": 2, "the rest": 2}, "shares_within_0.3_eV_of_the_conduction_band_bottom_percent": {"La 5d": 61, "Sr 4d": 21, "Te 5p": 7, "La 4f": 3, "Ag 4d": 1, "the rest": 6}, "shares_of_the_highest_filled_state_percent": {"Te 5p": 78, "Ag 4d": 8, "La 4f": 8, "Sr 4d": 2, "the rest": 3}, "shares_of_the_lowest_empty_state_percent": {"La 5d": 61, "Sr 4d": 24, "Te 5p": 6, "Ag 4d": 2, "the rest": 6}}, "structure": {"cell": {"a": 11.794, "b": 4.508, "c": 14.778}, "sites": [["Ag", "4c", 0.2365, 0.25, 0.2249], ["Sr", "4c", 0.2761, 0.25, 0.5066], ["La", "4c", 0.0185, 0.25, 0.7431], ["Te", "4c", 0.0477, 0.25, 0.1086], ["Te", "4c", 0.2647, 0.25, 0.8408], ["Te", "4c", 0.4127, 0.25, 0.0992]], "relaxed_in": "r²SCAN+rVV10", "starting_structure": "a calculated one from the Open Quantum Materials Database"}, "ground_state": {"method": "r²SCAN+rVV10", "program": "our DFT code", "energy_above_hull_meV_per_atom": 14, "magnetic_order": "none"}, "notes_on_the_results": {"notes": ["Part of La 5d lies far down, among the s bands, which pull its lower mark down to −8.8 eV, and can pull its centre too, which comes out at −2.61 eV, so neither is given as a value.", "The remaining notes are on the crystal's structure and ground state.", "The ground state's band edges weren't searched for again with spin–orbit coupling, so its gap with that may be too wide."]}, "run_times": {"this_property": ["Our DFT code, r²SCAN+rVV10 single point with density of states, 2 runs (24 atoms, 54 k-points, 240-point k-mesh for the density of states): 1.7 to 3.4 min each on 16 vCPUs.", "Of these, the runs added for the analysis of the shells (methods run: r²SCAN+rVV10) used 27 vCPU-minutes.", "Of these, the runs added for the analysis of the band edges (methods run: r²SCAN+rVV10) used 54 vCPU-minutes.", "A calculation may also rest on runs that weren't added for it."]}}